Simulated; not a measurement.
{"formula": "ErCr4Al8", "space_group": "I4/mmm", "property": "altermagnetism and spin splitting", "method": {"name": "r²SCAN", "program": "our DFT code", "known_error": "Its classing of a given order agreed with a second analysis for all 137 antiferromagnets in our tests, so it is as sure as the calculated order and structure."}, "notes": ["The class leaves out the moments of the 4f electrons that are held in the core, and so holds only while those have no order of their own.", "The remaining notes are on the crystal's structure and ground state.", "Er is calculated as trivalent, with its 4f electrons held in the core, so their moment and levels are left out. Its PAW file is pslibrary's, regenerated with an added f projector that was set by agreement with VASP.", "r²SCAN can give a metal moments that are too large, or that the real one lacks, and can choose the wrong order."], "values": {"is_altermagnet_without_4f_moments": false, "largest_spin_moment_within_a_sphere_without_4f_moments_μB": 2.87, "best_other_order_less_best_altermagnet_meV_per_magnetic_atom": -206}, "structure": {"cell": {"a": 8.986, "c": 5.182}, "sites": [["Er", "2a", 0, 0, 0], ["Cr", "8f", 0.25, 0.25, 0.25], ["Al", "8i", 0.3481, 0, 0], ["Al", "8j", 0.2752, 0.5, 0]], "relaxed_in": "r²SCAN", "starting_structure": "a calculated one from the Materials Project"}, "ground_state": {"method": "r²SCAN", "program": "our DFT code", "energy_above_hull_meV_per_atom": 0, "magnetic_order_without_4f_moments": "antiferromagnetic"}, "notes_on_the_results": {"notes": ["In the calculated order, spins are opposed in all of the Cr–Cr pairs at 2.59 Å. The real crystal's pattern can be another.", "It isn't an altermagnet, since a translation takes one spin's atoms to the other's, which makes the two spins' bands the same at every k-point. Of the orders that were searched, the best altermagnet lies 206 meV per Cr higher. That compares the best order of each sort on the structure and k-points of the search's rougher runs, and so leaves out what each gains by relaxing."]}}